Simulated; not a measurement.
{"formula": "Cd2Ge2As3P", "space_group": "C2", "property": "band gap", "method": {"name": "HSE06, without phonons or spin–orbit coupling, but for the values that name the coupling", "program": "dft"}, "structure": {"cell": {"a": 12.543, "b": 5.92, "c": 5.877, "beta": 117.45}, "sites": [["Cd", "4c", 0.1205, 0, 0.8615], ["Ge", "4c", 0.1236, 0.5127, 0.3783], ["As", "2a", 0, 0.2883, 0], ["As", "4c", 0.2503, 0.2605, 0.7241], ["P", "2b", 0, 0.7231, 0.5]], "relaxed_in": "r²SCAN+rVV10", "starting_structure": "a calculated one from the Open Quantum Materials Database"}, "values": {"band_gap_eV": 0.82, "gap_type": "direct", "valence_top_at": "Γ", "conduction_bottom_at": "Γ", "least_direct_gap_eV": 0.82, "band_gap_with_spin_orbit_eV": 0.79}, "ground_state": {"method": "r²SCAN+rVV10", "program": "dft", "energy_above_hull_meV_per_atom": 2, "band_gap_eV": 0.44, "magnetic_order": "none"}, "notes_on_the_results": {"notes": ["The gap with spin–orbit coupling is HSE06's, less the 0.03 eV that the coupling takes from the gap in r²SCAN on this structure."], "on_the_method": {"known_error": "In our tests on 27 semiconductors to which it gave under 1 eV, HSE06 missed the measured gap by 0.2 eV on average."}}, "run_times": {"this_property": ["HSE06 single point with band energies (8 atoms, 75 k-points, bands at 2 k-points): 82 s on 16 vCPUs (AMD EPYC).", "r²SCAN single point, 2 runs (8 atoms): 7 s (48 k-points) and 20 s (200 k-points) on 4 vCPUs (AMD EPYC).", "r²SCAN single point with band energies (8 atoms, 135 k-points, bands at 172 k-points): 17 s on 16 vCPUs (AMD EPYC).", "r²SCAN single point with band energies (8 atoms, 135 k-points, bands at 5 k-points): 14 s on 4 vCPUs (AMD EPYC).", "r²SCAN+SOC single point with band energies (8 atoms, 75 k-points, with a search for the band edges): 2.4 min on 16 vCPUs (AMD EPYC).", "Together these used 67 vCPU-minutes.", "Of these, the runs added for a study of the band edges with spin–orbit coupling used 45 vCPU-minutes."]}}